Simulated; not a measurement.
{"property": "hyperfine couplings of a paramagnetic defect, as ESR and ENDOR would see them", "host": "orthorhombic Si₂N₂O", "formula": "Si2N2O", "defect": "Cr on a site of Si", "symbol": "Cr_Si", "charge": 0, "spin_S": "1", "method": "Every coupling is calculated by DFT, and not measured, in the plane-wave PAW program VASP 6.6.1 (a patched build), with the tensors as in Szász, Hornos, Marsman and Gali (Phys. Rev. B 88, 075202). Each is under its method's name: the screened hybrid HSE06; DD-PBE0, an unscreened hybrid with a share of 1/ε∞ = 0.311 of exact exchange (with ε∞ from r²SCAN in our DFT code); the meta-GGA r²SCAN; or the GGA PBEsol. With less exact exchange a trapped carrier tends to spread further. The cell has 160 sites, on r²SCAN's lattice from our DFT code, with the Γ point alone, a cutoff of 400 eV and the PAW files Cr_pv, N, O and Si_GW. The starting structure and the spin came from an earlier search over sites, shapes and spins, in r²SCAN and HSE06 in our DFT code. HSE06 relaxed it at that spin, aiming at forces under 0.05 eV/Å. Each method was then made self-consistent at that one structure and spin, from HSE06's orbitals. The contact term includes VASP's perturbative term for the core's polarisation at Cr, N and O, which VASP finds with a GGA's potential in every method. It leaves out the frozen core's polarisation at Si. No zero-field splitting is given, since this method can't give one for spins on heavier atoms or on separate anions. The calculation is scalar-relativistic, with no spin–orbit coupling, and so has no g shift and no orbital term. It has no vibrations either. Nuclear spins, moments and abundances are from EasySpin's table, after Stone (IAEA INDC(NDS)-0658 and 0650).", "lab_check": "For transition-metal guests' own nuclei, the method missed its check against 28 measured couplings: HSE06's median error in a coupling's size was 39%, with 8 within 30%. DD-PBE0's was 39%, r²SCAN's 51% and PBEsol's 48%. Even the 16 d³ and d⁵ ions of V to Fe, which have little orbital moment, were all too small in size in HSE06, by 30 to 57%. The 5 d⁷ and d⁸ ions of Co, Ni and Cu, whose orbital term is left out, were all too large, by 15 to 216%. For nuclei other than transition-metal guests' own, the method passed its check against 73 measured couplings of 45 centres: HSE06's median error in a coupling's size was 7%, with 65 within 30%. DD-PBE0's was 7%, r²SCAN's 10% and PBEsol's 19%. HSE06's median error in 16 measured quadrupole couplings' sizes was 8%, and 58 of 71 centres had the point group of their source's model. Signs weren't checked, and many of the measured values were read from abstracts or from others' tables. Another 8 measured centres have no finished calculation.", "known_error": "In tests in HSE06 on a few centres, the largest coupling of the atom with the most spin changed by up to 7% in a cell twice as large (5 centres, in SiC, AlN, Si₃N₄ and HfO₂), by up to 3% with a higher cutoff and finer grids (9 centres), and by under 1% when relaxed further (10). In the first two of those tests, weaker couplings changed by up to 11% and 6%. All of those were at the Γ point. For five more centres in smaller cells of InGaZnO₄, In₂O₃ and ZnO, three of them at a mean-value point, the higher cutoff and finer grids changed none by over 4%. In narrower gaps the spin reaches further, and the errors are larger: for Se⁺ in Si, in PBEsol, 512 sites on a mesh changed the nearest Si's coupling by about 20%, and a weaker one by over a factor of two. Each PAW file was tested on a few small radicals or free ions, against all-electron X2C in PySCF in the same functional, with the coupling's operator by our own code. Each isotope below has VASP's error in a for the worst test with s-like spin, and for the worst with pure p or d spin, whose a comes from polarisation alone, where there was such a test. Those errors are percentages of the all-electron HSE06 value, and a positive one lies on the side away from zero. With p or d spin, much of r²SCAN's and PBEsol's difference from HSE06 in a is this error in the core's treatment, so b and the atoms' spins compare the functionals more fairly. The field gradients weren't tested in that way. Quadrupole couplings of B, Zn, Ga, Ge and In may be somewhat off. Searching 47 defects again, with three times the random moves, found a state that was over 0.1 eV lower at 5 of their 154 stable charges (3%), all in oxides.", "definitions": "Couplings are for H = S·A·I, with the state's whole spin S, and include the sign of the isotope's magnetic moment. The isotropic part a is the contact term. The axial part b is half of the dipolar principal value of largest size, so an axial tensor has a + 2b along its axis and a − b across it. At g = 2, 28.0 MHz splits a line by 1 mT. Vzz is the electric field gradient's principal value of largest size, and η is |Vxx − Vyy|/|Vzz|. In the methods other than HSE06, b and Vzz are from the principal values whose axes lie nearest to HSE06's. An atom's spin is the net spin, in electrons, of all the space that is nearer to it than to any other atom, so a vacancy's is shared among its neighbours. The parts by angular momentum are those within its PAW sphere, which misses much of a diffuse orbital and can take in some of a neighbour's. Places are in Å from the defect's middle. They and the axes are in the Cartesian frame of the primitive cell below. A small v is a vacancy.", "notes": ["For Cr in r²SCAN we replaced the core term by that atom's d spin times the ratio of the two in the other methods. ", "Spin lies in the d shell of Cr. Except in high-spin d⁵ and octahedral d³, the missing orbital term can change its couplings by up to a factor of three, or even their sign."], "structure_in_HSE06": {"in_words": "One Cr lies on a 4-fold site of Si, with 1 O at 1.73 Å and 3 N at 1.82 to 1.84 Å.", "atoms_as_element_x_y_z_spin": ["Cr 0.00 0.00 0.00 1.90", "O 1.66 0.39 0.29 0.01", "N -1.10 1.22 0.78 0.00", "N -0.47 -0.24 -1.75 0.02", "N -0.44 -1.62 0.75 0.01"]}, "spin_on_all_atoms_by_element": {"HSE06": {"Cr": 1.9, "N": 0.03, "O": 0.02, "Si": 0.05}, "DD-PBE0": {"Cr": 1.92, "N": 0.01, "O": 0.02, "Si": 0.05}, "r²SCAN": {"Cr": 1.85, "N": 0.06, "O": 0.03, "Si": 0.06}, "PBEsol": {"Cr": 1.78, "N": 0.11, "O": 0.04, "Si": 0.07}}, "isotopes": {"⁵³Cr": {"I": "3/2", "γ/2π_MHz/T": -2.411, "Q_barn": -0.15, "natural_abundance_percent": 9.501, "tests_on_radicals": {"with pure d spin": {"all_electron_a_in_HSE06_MHz": 62.9, "VASP's_error_percent": {"HSE06": 1, "r²SCAN": 27, "PBEsol": 7}}}}, "²⁹Si": {"I": "1/2", "γ/2π_MHz/T": -8.465, "natural_abundance_percent": 4.6832, "tests_on_radicals": {"with s-like spin": {"all_electron_a_in_HSE06_MHz": -416, "VASP's_error_percent": {"HSE06": 1, "r²SCAN": -5, "PBEsol": 2}}, "with pure p spin": {"all_electron_a_in_HSE06_MHz": -145, "VASP's_error_percent": {"HSE06": 3, "r²SCAN": -15, "PBEsol": 8}}, "VASP's_error_in_b_in_HSE06_percent": -1}}, "¹⁷O": {"I": "5/2", "γ/2π_MHz/T": -5.774, "Q_barn": -0.0256, "natural_abundance_percent": 0.038, "tests_on_radicals": {"with s-like spin": {"all_electron_a_in_HSE06_MHz": -275, "VASP's_error_percent": {"HSE06": 3, "r²SCAN": 15, "PBEsol": 6}}, "with pure p spin": {"all_electron_a_in_HSE06_MHz": -58.8, "VASP's_error_percent": {"HSE06": 5, "r²SCAN": 69, "PBEsol": 19}}, "VASP's_error_in_b_in_HSE06_percent": 2}}, "¹⁴N": {"I": "1", "γ/2π_MHz/T": 3.078, "Q_barn": 0.02044, "natural_abundance_percent": 99.632, "tests_on_radicals": {"with s-like spin": {"all_electron_a_in_HSE06_MHz": 127, "VASP's_error_percent": {"HSE06": 2, "r²SCAN": 13, "PBEsol": 5}}, "with pure p spin": {"all_electron_a_in_HSE06_MHz": 26.2, "VASP's_error_percent": {"HSE06": 6, "r²SCAN": 67, "PBEsol": 22}}, "VASP's_error_in_b_in_HSE06_percent": 3}}}, "about_the_shells": "No symmetry was imposed on the runs. The approximate point group has those of the crystal's operations that keep the nearby atoms within 0.07 Å (0.2 Å in a flexible network, if its bonds match), and the main spins and their couplings within 15%, in HSE06 or on a mesh if one was run. Spins and tensors are averaged over it, since the supercell and its k-point often have less symmetry than the defect. Where they split like nuclei by more than that, the group found is too low. A shell is the nuclei of one element that lie about as far from the defect's middle and whose principal values match within about 5% of the largest, by symmetry or by chance. Its values are their mean, and its place, neighbours and axis are those of one of them. Only the defect's own atoms, those with the most spin and the most strongly coupled are given, and none that lies nearly as close to the defect's image in the next cell. The values are for one frozen structure, whose spin can be gathered on fewer atoms than ESR finds. A real centre that hops or tunnels between like distortions shows their average, and one on another of the host's sites may differ.", "approximate_point_group": "C1", "shells": [{"nucleus": "⁵³Cr", "count": 1, "role": "the defect's own and the one with the most spin in HSE06", "place_Å": "0.00 0.00 0.00", "neighbours": "1 O at 1.73 Å and 3 N at 1.82 to 1.84 Å", "spin_on_each_atom": {"HSE06": 1.902, "DD-PBE0": 1.921, "r²SCAN": 1.853, "PBEsol": 1.781}, "spin_in_its_sphere_in_HSE06": {"s": 0.016, "p": 0.01, "d": 1.886}, "isotropic_a_MHz": {"HSE06": 21.0, "DD-PBE0": 21.4, "r²SCAN": 17.0, "PBEsol": 20.6}, "core's_part_of_a_in_HSE06_MHz": 52.4, "axial_b_MHz": {"HSE06": 6.6, "DD-PBE0": 6.55, "r²SCAN": 6.22, "PBEsol": 7.09}, "principal_values_in_HSE06_MHz": [34.2, 18.5, 10.3], "axis_of_b_in_HSE06": "0.99 0.13 0.08", "quadrupole_coupling_eQVzz/h_MHz": {"HSE06": -4.2, "DD-PBE0": -4.22, "r²SCAN": -4.49, "PBEsol": -4.12}, "η_in_HSE06": 0.68}, {"nucleus": "²⁹Si", "count": 1, "place_Å": "-1.40 2.72 -0.02", "from_the_nearest_atom_with_the_most_spin_Å": 3.06, "neighbours": "1 O at 1.62 Å and 3 N at 1.72 Å", "spin_on_each_atom": {"HSE06": 0.007, "DD-PBE0": 0.007, "r²SCAN": 0.008, "PBEsol": 0.01}, "spin_in_its_sphere_in_HSE06": {"s": 0.002, "p": 0.004, "d": 0.001}, "isotropic_a_MHz": {"HSE06": -10.8, "DD-PBE0": -10.2, "r²SCAN": -13.3, "PBEsol": -15.1}, "axial_b_MHz": {"HSE06": -1.12, "DD-PBE0": -1.11, "r²SCAN": -1.18, "PBEsol": -1.24}, "principal_values_in_HSE06_MHz": [-13.1, -9.74, -9.66], "axis_of_b_in_HSE06": "-0.34 0.91 -0.24"}, {"nucleus": "²⁹Si", "count": 3, "place_Å": "-0.07 -1.73 2.42", "from_the_nearest_atom_with_the_most_spin_Å": 2.98, "neighbours": "1 O at 1.62 Å and 3 N at 1.71 to 1.73 Å", "spin_on_each_atom": {"HSE06": 0.007, "DD-PBE0": 0.007, "r²SCAN": 0.009, "PBEsol": 0.011}, "spin_in_its_sphere_in_HSE06": {"s": 0.002, "p": 0.004, "d": 0.001}, "isotropic_a_MHz": {"HSE06": -9.89, "DD-PBE0": -9.41, "r²SCAN": -11.8, "PBEsol": -13.5}, "axial_b_MHz": {"HSE06": -0.99, "DD-PBE0": -0.98, "r²SCAN": -1.02, "PBEsol": -1.05}, "principal_values_in_HSE06_MHz": [-11.9, -9.02, -8.78], "axis_of_b_in_HSE06": "0.16 -0.36 0.92"}, {"nucleus": "²⁹Si", "count": 1, "place_Å": "-1.39 1.04 2.45", "from_the_nearest_atom_with_the_most_spin_Å": 3.0, "neighbours": "1 O at 1.62 Å and 3 N at 1.71 to 1.73 Å", "spin_on_each_atom": {"HSE06": 0.006, "DD-PBE0": 0.006, "r²SCAN": 0.007, "PBEsol": 0.008}, "spin_in_its_sphere_in_HSE06": {"s": 0.002, "p": 0.004, "d": 0.001}, "isotropic_a_MHz": {"HSE06": -9.11, "DD-PBE0": -8.69, "r²SCAN": -11.0, "PBEsol": -12.3}, "axial_b_MHz": {"HSE06": -1.07, "DD-PBE0": -1.07, "r²SCAN": -1.1, "PBEsol": -1.14}, "principal_values_in_HSE06_MHz": [-11.3, -8.12, -7.95], "axis_of_b_in_HSE06": "-0.38 0.19 0.91"}, {"nucleus": "²⁹Si", "count": 1, "place_Å": "-1.36 -2.83 -0.02", "from_the_nearest_atom_with_the_most_spin_Å": 3.14, "neighbours": "1 O at 1.62 Å and 3 N at 1.71 to 1.73 Å", "spin_on_each_atom": {"HSE06": 0.008, "DD-PBE0": 0.007, "r²SCAN": 0.009, "PBEsol": 0.011}, "spin_in_its_sphere_in_HSE06": {"s": 0.002, "p": 0.004, "d": 0.002}, "isotropic_a_MHz": {"HSE06": -8.51, "DD-PBE0": -7.98, "r²SCAN": -10.6, "PBEsol": -12.4}, "axial_b_MHz": {"HSE06": -0.92, "DD-PBE0": -0.91, "r²SCAN": -0.96, "PBEsol": -0.99}, "principal_values_in_HSE06_MHz": [-10.3, -7.76, -7.43], "axis_of_b_in_HSE06": "0.52 0.83 0.20"}, {"nucleus": "¹⁷O", "count": 1, "place_Å": "1.66 0.39 0.29", "from_the_nearest_atom_with_the_most_spin_Å": 1.73, "neighbours": "1 Si at 1.63 Å and 1 Cr at 1.73 Å", "spin_on_each_atom": {"HSE06": 0.015, "DD-PBE0": 0.013, "r²SCAN": 0.018, "PBEsol": 0.025}, "spin_in_its_sphere_in_HSE06": {"s": -0.001, "p": -0.004}, "isotropic_a_MHz": {"HSE06": 3.69, "DD-PBE0": 4.04, "r²SCAN": 1.69, "PBEsol": 2.79}, "core's_part_of_a_in_HSE06_MHz": -0.01, "axial_b_MHz": {"HSE06": 2.15, "DD-PBE0": 2.2, "r²SCAN": 2.16, "PBEsol": 1.72}, "principal_values_in_HSE06_MHz": [7.98, 2.75, 0.32], "axis_of_b_in_HSE06": "0.82 0.41 0.40", "quadrupole_coupling_eQVzz/h_MHz": {"HSE06": -3.63, "DD-PBE0": -3.68, "r²SCAN": -3.37, "PBEsol": -3.2}, "η_in_HSE06": 0.2}, {"nucleus": "¹⁴N", "count": 1, "place_Å": "-1.10 1.22 0.78", "from_the_nearest_atom_with_the_most_spin_Å": 1.82, "neighbours": "2 Si at 1.71 to 1.72 Å and 1 Cr at 1.82 Å", "spin_on_each_atom": {"HSE06": -0.005, "DD-PBE0": -0.009, "r²SCAN": 0.004, "PBEsol": 0.017}, "spin_in_its_sphere_in_HSE06": {"s": -0.004, "p": -0.018}, "isotropic_a_MHz": {"HSE06": -5.77, "DD-PBE0": -6.05, "r²SCAN": -4.3, "PBEsol": -4.75}, "core's_part_of_a_in_HSE06_MHz": 0.48, "axial_b_MHz": {"HSE06": -0.62, "DD-PBE0": -0.65, "r²SCAN": -0.51, "PBEsol": -0.5}, "principal_values_in_HSE06_MHz": [-7.02, -5.23, -5.06], "axis_of_b_in_HSE06": "-0.38 0.70 0.60", "quadrupole_coupling_eQVzz/h_MHz": {"HSE06": -1.45, "DD-PBE0": -1.48, "r²SCAN": -1.32, "PBEsol": -1.19}, "η_in_HSE06": 0.07}, {"nucleus": "¹⁴N", "count": 1, "place_Å": "-0.47 -0.24 -1.75", "from_the_nearest_atom_with_the_most_spin_Å": 1.83, "neighbours": "2 Si at 1.71 Å and 1 Cr at 1.83 Å", "spin_on_each_atom": {"HSE06": 0.016, "DD-PBE0": 0.011, "r²SCAN": 0.029, "PBEsol": 0.044}, "spin_in_its_sphere_in_HSE06": {"s": -0.003, "p": -0.005}, "isotropic_a_MHz": {"HSE06": -4.92, "DD-PBE0": -5.14, "r²SCAN": -3.13, "PBEsol": -4.14}, "core's_part_of_a_in_HSE06_MHz": -0.04, "axial_b_MHz": {"HSE06": -0.95, "DD-PBE0": -0.98, "r²SCAN": -0.83, "PBEsol": -0.87}, "principal_values_in_HSE06_MHz": [-6.83, -4.74, -3.19], "quadrupole_coupling_eQVzz/h_MHz": {"HSE06": -1.55, "DD-PBE0": -1.59, "r²SCAN": -1.4, "PBEsol": -1.27}, "η_in_HSE06": 0.1}], "agreement_between_methods": {"about": "Each is against HSE06. The overlap is 1 − Σ|s − s′|/Σ(|s| + |s′|) over all atoms, and is 1 where their spins are the same. The counts and the mean are over the shells above that have a principal value of 5 MHz or more in HSE06, and the mean is of the changes' sizes, in the principal value whose axis lies nearest to that of HSE06's largest.", "DD-PBE0": {"overlap_of_the_atoms'_spins": 0.99, "shells_with_the_same_sign_of_a": "8 of 8", "same_strongest_shell": true, "mean_change_in_the_largest_principal_value_percent": 4}, "r²SCAN": {"overlap_of_the_atoms'_spins": 0.97, "shells_with_the_same_sign_of_a": "8 of 8", "same_strongest_shell": true, "mean_change_in_the_largest_principal_value_percent": 21}, "PBEsol": {"overlap_of_the_atoms'_spins": 0.94, "shells_with_the_same_sign_of_a": "8 of 8", "same_strongest_shell": true, "mean_change_in_the_largest_principal_value_percent": 24}}, "host_crystal": {"space_group": "Cmc2_1", "primitive_cell_Å": ["0.0000 0.0000 4.8559", "4.4423 2.7505 0.0000", "-4.4423 2.7505 0.0000"], "supercell_matrix": [[-2, 2, 1], [-2, -2, -1], [0, -2, 1]], "nearest_image_Å": 13.5}, "run_times": ["a rough start in PBEsol or PBEsol+U, an HSE06 relaxation, and the couplings in HSE06 and then in the three other methods, in VASP (160 atoms): 5,295 s on 16 vCPUs (Intel Xeon)."]}